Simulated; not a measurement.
{"formula": "Ca2Nb3O8", "space_group": "C2/m", "property": "infrared spectrum", "method": {"name": "PBEsol+U (U = 3.5 eV on Nb), from the harmonic vibrations at Γ and the Born charges", "program": "dft", "known_error": "In our tests of r²SCAN on 200 measured infrared and Raman lines of 41 crystals, half of the frequencies were within 1.6% and nine in ten within 7%, soft ones worst, but no intensity was compared with a measurement; none of those tests was on a magnet or was in PBEsol+U."}, "notes": ["By symmetry, the optical modes are 10Ag + 8Bg, seen in Raman spectra alone; and 7Au + 11Bu, seen in infrared spectra alone.", "Only a few kinds of bond are examined in naming a mode's motion, so it may also stretch others.", "The magnetic order has less symmetry than the atoms, and the modes are averaged over its domains, so any splitting that it causes is left out.", "The lines are at their harmonic, transverse frequencies. Stability away from Γ wasn't calculated. Intensities are areas, averaged over directions and for a mole of the formula as it's written. A relative one has the largest as 100, and is null where symmetry forbids the line. Brackets give the direction of the field that is absorbed. Only the main shares of the kinetic energy are given.", "The remaining notes are on the crystal's structure and ground state.", "r²SCAN can choose the wrong magnetic order, or give one to a crystal that really has none."], "caution": "Some of these results are doubtful; see the notes after them.", "structure": {"cell": {"a": 11.697, "b": 6.112, "c": 5.213, "beta": 111.8}, "sites": [["Ca", "4i", 0.268, 0, 0.8267], ["Nb", "2a", 0, 0, 0], ["Nb", "4h", 0, 0.2837, 0.5], ["O", "4i", 0.0976, 0, 0.4156], ["O", "4i", 0.3826, 0, 0.5625], ["O", "8j", 0.1077, 0.2241, 0.8982]], "relaxed_in": "r²SCAN", "starting_structure": "a calculated one from the Open Quantum Materials Database"}, "values": {"infrared_active_lines": 18, "strongest_line_cm-1": 425, "its_intensity_km_per_mol": 2239, "total_intensity_km_per_mol": 11373, "highest_polar_longitudinal_frequency_cm-1": 763, "lines": [{"frequency_cm-1": 99, "symmetry": "Bu (⊥ b)", "relative_intensity": 27, "raman_active": false, "kinetic_energy": "O 64%, Nb 23%"}, {"frequency_cm-1": 117, "symmetry": "Bg", "relative_intensity": null, "raman_active": true, "kinetic_energy": "Nb 71%, O 24%"}, {"frequency_cm-1": 140, "symmetry": "Bu (⊥ b)", "relative_intensity": 2, "raman_active": false, "kinetic_energy": "Nb 85%"}, {"frequency_cm-1": 150, "symmetry": "Au (∥ b)", "relative_intensity": 0, "raman_active": false, "kinetic_energy": "Nb 58%, Ca 33%"}, {"frequency_cm-1": 172, "symmetry": "Bg", "relative_intensity": null, "raman_active": true, "kinetic_energy": "Nb 66%, Ca 21%"}, {"frequency_cm-1": 194, "symmetry": "Au (∥ b)", "relative_intensity": 0, "raman_active": false, "kinetic_energy": "Nb 52%, Ca 38%"}, {"frequency_cm-1": 196, "symmetry": "Ag", "relative_intensity": null, "raman_active": true, "kinetic_energy": "Ca 52%, O 48%"}, {"frequency_cm-1": 199, "symmetry": "Bg", "relative_intensity": null, "raman_active": true, "kinetic_energy": "O 48%, Ca 34%, Nb 17%"}, {"frequency_cm-1": 223, "symmetry": "Ag", "relative_intensity": null, "raman_active": true, "kinetic_energy": "Ca 91%"}, {"frequency_cm-1": 226, "symmetry": "Bu (⊥ b)", "relative_intensity": 14, "raman_active": false, "kinetic_energy": "Ca 73%, O 16%"}, {"frequency_cm-1": 258, "symmetry": "Ag", "relative_intensity": null, "raman_active": true, "kinetic_energy": "O 50%, Ca 49%"}, {"frequency_cm-1": 258, "symmetry": "Bg", "relative_intensity": null, "raman_active": true, "kinetic_energy": "O 86%"}, {"frequency_cm-1": 263, "symmetry": "Bu (⊥ b)", "relative_intensity": 51, "raman_active": false, "kinetic_energy": "O 45%, Ca 41%"}, {"frequency_cm-1": 277, "symmetry": "Bu (⊥ b)", "relative_intensity": 11, "raman_active": false, "kinetic_energy": "Nb 59%, Ca 24%, O 18%"}, {"frequency_cm-1": 279, "symmetry": "Bg", "relative_intensity": null, "raman_active": true, "kinetic_energy": "O 59%, Ca 25%, Nb 16%"}, {"frequency_cm-1": 280, "symmetry": "Au (∥ b)", "relative_intensity": 20, "raman_active": false, "kinetic_energy": "O 80%"}, {"frequency_cm-1": 301, "symmetry": "Au (∥ b)", "relative_intensity": 6, "raman_active": false, "kinetic_energy": "O 96%"}, {"frequency_cm-1": 356, "symmetry": "Bu (⊥ b)", "relative_intensity": 69, "raman_active": false, "kinetic_energy": "O 52%, Nb 35%"}, {"frequency_cm-1": 357, "symmetry": "Ag", "relative_intensity": null, "raman_active": true, "kinetic_energy": "Nb 59%, O 36%"}, {"frequency_cm-1": 366, "symmetry": "Bg", "relative_intensity": null, "raman_active": true, "kinetic_energy": "O 96%", "motion": "stretches Nb–O"}, {"frequency_cm-1": 372, "symmetry": "Bu (⊥ b)", "relative_intensity": 3, "raman_active": false, "kinetic_energy": "O 90%"}, {"frequency_cm-1": 383, "symmetry": "Ag", "relative_intensity": null, "raman_active": true, "kinetic_energy": "O 79%, Nb 21%"}, {"frequency_cm-1": 393, "symmetry": "Au (∥ b)", "relative_intensity": 19, "raman_active": false, "kinetic_energy": "O 94%", "motion": "stretches Nb–O"}, {"frequency_cm-1": 420, "symmetry": "Ag", "relative_intensity": null, "raman_active": true, "kinetic_energy": "O 92%"}, {"frequency_cm-1": 425, "symmetry": "Au (∥ b)", "relative_intensity": 100, "raman_active": false, "kinetic_energy": "O 88%", "motion": "stretches Nb–O"}, {"frequency_cm-1": 449, "symmetry": "Bg", "relative_intensity": null, "raman_active": true, "kinetic_energy": "O 87%", "motion": "stretches Nb–O"}, {"frequency_cm-1": 451, "symmetry": "Bu (⊥ b)", "relative_intensity": 25, "raman_active": false, "kinetic_energy": "O 98%", "motion": "stretches Nb–O"}, {"frequency_cm-1": 496, "symmetry": "Bu (⊥ b)", "relative_intensity": 99, "raman_active": false, "kinetic_energy": "O 72%, Nb 26%", "motion": "stretches Nb–O"}, {"frequency_cm-1": 504, "symmetry": "Bg", "relative_intensity": null, "raman_active": true, "kinetic_energy": "O 86%", "motion": "stretches Nb–O"}, {"frequency_cm-1": 523, "symmetry": "Ag", "relative_intensity": null, "raman_active": true, "kinetic_energy": "O 97%", "motion": "stretches Nb–O"}, {"frequency_cm-1": 532, "symmetry": "Au (∥ b)", "relative_intensity": 10, "raman_active": false, "kinetic_energy": "O 98%", "motion": "stretches Nb–O"}, {"frequency_cm-1": 558, "symmetry": "Bu (⊥ b)", "relative_intensity": 5, "raman_active": false, "kinetic_energy": "O 95%", "motion": "stretches Nb–O"}, {"frequency_cm-1": 565, "symmetry": "Ag", "relative_intensity": null, "raman_active": true, "kinetic_energy": "O 96%", "motion": "stretches Nb–O"}, {"frequency_cm-1": 644, "symmetry": "Ag", "relative_intensity": null, "raman_active": true, "kinetic_energy": "O 99%", "motion": "stretches Nb–O"}, {"frequency_cm-1": 690, "symmetry": "Bu (⊥ b)", "relative_intensity": 47, "raman_active": false, "kinetic_energy": "O 84%, Nb 15%", "motion": "stretches Nb–O"}, {"frequency_cm-1": 700, "symmetry": "Ag", "relative_intensity": null, "raman_active": true, "kinetic_energy": "O 99%", "motion": "stretches Nb–O"}]}, "ground_state": {"method": "r²SCAN", "program": "dft", "energy_above_hull_meV_per_atom": 103, "magnetic_order": "antiferromagnetic"}, "notes_on_the_results": {"notes": ["In r²SCAN the gap is under 0.3 eV, so the crystal was relaxed again in PBEsol+U, with a U of 3.5 eV on Nb. These results are for that crystal, and the structure that is given is the one from which it began. The new cell is 0.2% smaller, and its gap on the k-mesh is 1.10 eV.", "The second strongest line, at 496 cm⁻¹, is 99% as strong as the strongest, so a small error could make them change places.", "The Born charges, as means over directions and each element's atoms, are 2.67 for Ca, 4.01 for Nb and −2.17 for O. A line's dipole needn't follow from the mean Born charges, since their principal values run from 2.09 to 3.50 for Ca, from 2.40 to 6.77 for Nb and from −3.53 to 0.02 for O.", "The remaining notes are on the crystal's structure and ground state.", "Without a U, the gap in r²SCAN of a compound with moments on an open d shell can be several times too narrow."]}, "run_times": {"this_property": ["PBEsol+U single point, 3 runs (26 atoms, spin-polarised): from 10 s (30 k-points) to 30 s (120 k-points) on 16 vCPUs (AMD EPYC), summing to 56 s.", "PBEsol+U search for the lowest filling of the orbitals (26 atoms, 8 k-points, spin-polarised, light settings): 2.5 min on 4 vCPUs (AMD EPYC).", "PBEsol+U relaxation (26 atoms, 30 k-points, spin-polarised, 7 steps): 24 s on 16 vCPUs (AMD EPYC).", "PBEsol+U single point with band energies, 3 runs (26 atoms, 120 k-points, spin-polarised): from 41 s (bands at 46 k-points) to 66 s (bands at 114 k-points) on 16 vCPUs (AMD EPYC), summing to 2.6 min.", "PBEsol+U DFPT Γ-point phonons, permittivity and Born charges with their ground state (26 atoms, 75 k-points, 144-point k-mesh for the field's response in a reduced basis, spin-polarised): 99 min on 16 vCPUs (AMD EPYC).", "Together these used 28 vCPU-hours."]}}